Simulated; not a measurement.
{"formula": "Pd4Pt4Sn", "space_group": "I4/mmm", "property": "Bader charges", "method": {"name": "r²SCAN, with Bader's analysis of the density", "program": "our DFT code", "known_error": "In our tests on over 100 crystals, our DFT code's and VASP's mean charges of an element differed by 0.01 e in the median, and by about 0.3 e at most, in perchlorates, where our DFT code's match a calculation with all the electrons."}, "notes": ["A Bader charge is not an oxidation state: in a salt it's usually smaller, and in an alloy it also counts how the atoms share the space.", "Our own script averages the atoms' charges, and gives any maximum of the density on a bond between two like atoms of a non-metal or metalloid to those atoms.", "Electrons between the atoms, as in an electride, count as an atom's unless the density has a maximum there.", "The values leave out spin–orbit coupling."], "values": {"mean_charges_e": {"Pd": -0.04, "Pt": -0.23, "Sn": 1.1}, "mean_basin_volumes_Å3": {"Pd": 14.7, "Pt": 16.7, "Sn": 14.0}}, "structure": {"cell": {"a": 8.402, "c": 3.945}, "sites": [["Pd", "8h", 0.3338, 0.3338, 0], ["Pt", "8i", 0.3346, 0, 0], ["Sn", "2a", 0, 0, 0]], "relaxed_in": "r²SCAN", "starting_structure": "a calculated one from the Alexandria database"}, "ground_state": {"method": "r²SCAN", "program": "our DFT code", "energy_above_hull_meV_per_atom": 0, "magnetic_order": "none"}, "run_times": {"this_property": ["Our DFT code, r²SCAN single point with Bader charges (9 atoms, 648 k-points): 25 s on 4 vCPUs (AMD EPYC)."]}}